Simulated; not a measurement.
{"formula": "Cr2Ti3Sn(PO4)6", "space_group": "P1", "property": "Mössbauer parameters", "of": {"nucleus": "119Sn"}, "method": {"name": "r²SCAN", "program": "dft", "known_error": "In our tests its isomer shifts missed 27 measured ones by 0.12 mm/s on average, and its splittings were typically a quarter off, and too large for tin(II)."}, "notes": ["The parameters are for atoms at rest. Velocities are for the γ ray of 23.87 keV. They are calculated without the U, on the structure and in the magnetic order that r²SCAN+U gave. The splitting has the sign of eQVzz, for the excited level's tabulated quadrupole moment Q of −132 mb (Stone, IAEA, INDC(NDS)-0833, 2021).", "The hyperfine field rests on the calculated magnetic order, leaves out its orbital and dipolar parts, and isn't given as a value. At Sb in Pd₂MnSb it was 15% too large (Phys. Rev. C 13, OSTI 7362589).", "The isomer shift is against CaSnO₃ or SnO₂, from the density at the nucleus by a straight line that is fitted to the measured shifts of 27 sites. How well it ranks similar crystals hasn't been tested.", "Spin–orbit coupling is left out, which can move the gradients at and beside Sn. In our tests it moved some heavy elements' by next to nothing, and Bi's in Bi₂Se₃ by over half.", "The gradients are those of the magnetic state, whose order, uneven filling of the orbitals or slight distortion can give a site a gradient or an asymmetry that the structure's symmetry forbids.", "The remaining notes are on the crystal's structure and ground state.", "In our tests on oxides, the gap in r²SCAN with a U missed measured ones by 0.5 eV on average, and was about as often too wide as too narrow.", "r²SCAN+U can choose the wrong magnetic order, or give one to a crystal that really has none.", "With a U, an order of the d orbitals can distort a crystal far more than it really does."], "caution": "The crystal's structure or ground state is in some doubt; see the notes after the results.", "structure": {"cell": {"a": 8.489, "b": 8.494, "c": 8.68, "alpha": 118.42, "beta": 91.64, "gamma": 118.94}, "sites": [["Cr", "1a", 0, 0, 0], ["Cr", "1a", 0.4937, 0.0066, 0.5053], ["Ti", "1a", 0.135, 0.7203, 0.8604], ["Ti", "1a", 0.3477, 0.3009, 0.6514], ["Ti", "1a", 0.6381, 0.7241, 0.3629], ["Sn", "1a", 0.8492, 0.2954, 0.147], ["P", "1a", 0.043, 0.8103, 0.2606], ["P", "1a", 0.2431, 0.5229, 0.4688], ["P", "1a", 0.443, 0.2208, 0.9635], ["P", "1a", 0.5438, 0.7983, 0.0387], ["P", "1a", 0.7325, 0.4901, 0.5411], ["P", "1a", 0.9487, 0.2179, 0.7571], ["O", "1a", 0.0115, 0.5929, 0.2004], ["O", "1a", 0.055, 0.8402, 0.098], ["O", "1a", 0.0839, 0.3389, 0.2765], ["O", "1a", 0.1089, 0.2017, 0.6901], ["O", "1a", 0.1752, 0.6312, 0.6168], ["O", "1a", 0.2389, 0.9857, 0.4216], ["O", "1a", 0.2505, 0.0406, 0.9478], ["O", "1a", 0.3091, 0.4056, 0.5149], ["O", "1a", 0.3928, 0.8322, 0.999], ["O", "1a", 0.4021, 0.6976, 0.4482], ["O", "1a", 0.417, 0.1903, 0.7728], ["O", "1a", 0.4899, 0.4357, 0.12], ["O", "1a", 0.4982, 0.5787, 0.878], ["O", "1a", 0.5626, 0.826, 0.2261], ["O", "1a", 0.5741, 0.3152, 0.5657], ["O", "1a", 0.6026, 0.1865, 0.9847], ["O", "1a", 0.6646, 0.6052, 0.5002], ["O", "1a", 0.7442, 0.9724, 0.0525], ["O", "1a", 0.7542, 0.0437, 0.5989], ["O", "1a", 0.7826, 0.3611, 0.3805], ["O", "1a", 0.888, 0.8314, 0.3259], ["O", "1a", 0.8967, 0.6616, 0.7264], ["O", "1a", 0.9445, 0.18, 0.9175], ["O", "1a", 0.9879, 0.4379, 0.8302]], "relaxed_in": "r²SCAN+U (U = 1 eV on Cr and 1.4 eV on Ti)", "starting_structure": "a calculated one from the Materials Project"}, "values": {"sites": {"Sn": {"isomer_shift_mm_per_s": -0.21, "quadrupole_splitting_mm_per_s": 0.49, "Vzz_1e21_V_per_m2": -5.68, "asymmetry": 0.49, "Vzz_axis": "towards a neighbouring O", "contact_hyperfine_field_T": null}}}, "ground_state": {"method": "r²SCAN+U", "program": "dft", "energy_above_hull_meV_per_atom": 58, "magnetic_order": "ferrimagnetic", "kind_of_order_is_decided_in_this_method": false}, "notes_on_the_results": {"notes": ["At Sn the calculation gives a contact hyperfine field of size 4.7 T.", "By Löwdin's projections, Sn's valence shell holds 0.76 s and 1.38 p electrons, of which the p orbital along the axis of Vzz holds 0.47 electrons, and the two across it 0.46 each on average. These counts move charge from anions to cations, so they compare only between sites with like neighbours, and to about 0.03 electron. In our tests an imbalance of under 0.2 electron followed the gradient poorly. In a few test crystals an s electron was worth about +3.6 mm/s of shift, and a p electron −0.4.", "The remaining notes are on the crystal's structure and ground state.", "The crystal's relaxation began in space group R3 with 36 atoms in the primitive cell, and didn't keep that symmetry.", "The magnetic order is undecided, since the lowest states are too close to rank with confidence.", "The electrons with a U may settle in several states, and this is the lowest that a search found in this cell."]}, "run_times": {"this_property": ["r²SCAN single point, 3 runs (36 atoms, spin-polarised): from 64 s (3×3×3 k-mesh) to 3.8 min (5×5×5 k-mesh) on 16 vCPUs (AMD EPYC), summing to 8.5 min.", "r²SCAN single point with electric field gradients (36 atoms, 5×5×5 k-mesh, spin-polarised): 3.7 min on 16 vCPUs (Intel Xeon).", "Together these used 3.2 vCPU-hours."]}}